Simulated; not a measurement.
{"formula": "C9H8N2", "space_group": "Pc", "property": "band gap", "method": {"name": "HSE06, without phonons or spin–orbit coupling, but for the values that name the coupling", "program": "dft", "known_error": "In our tests on crystals of molecules or rare-gas atoms, HSE06's gap was 2 to 4.6 eV narrower than our G₀W₀'s and 3.8 narrower than one measured band gap, though 0.3 above one edge of absorption."}, "notes": ["Coordinates of k are in the reciprocal axes of the conventional cell."], "structure": {"cell": {"a": 9.399, "b": 12.28, "c": 6.699, "beta": 101.08}, "sites": [["C", "2a", 0, 0.0163, 0], ["C", "2a", 0.0543, 0.1761, 0.9044], ["C", "2a", 0.0958, 0.3469, 0.7247], ["C", "2a", 0.1466, 0.2666, 0.8695], ["C", "2a", 0.1861, 0.4304, 0.6858], ["C", "2a", 0.2897, 0.2736, 0.9768], ["C", "2a", 0.3293, 0.4351, 0.7899], ["C", "2a", 0.3804, 0.3565, 0.9357], ["C", "2a", 0.408, 0.1169, 0.4661], ["C", "2a", 0.5017, 0.0446, 0.9464], ["C", "2a", 0.5473, 0.1267, 0.4301], ["C", "2a", 0.5898, 0.3263, 0.4664], ["C", "2a", 0.628, 0.2244, 0.3989], ["C", "2a", 0.6679, 0.4188, 0.4358], ["C", "2a", 0.7461, 0.2183, 0.2992], ["C", "2a", 0.7858, 0.4118, 0.3384], ["C", "2a", 0.8241, 0.3111, 0.2693], ["C", "2a", 0.9055, 0.1654, 0.8521], ["H", "2a", 0.0059, 0.0653, 0.5612], ["H", "2a", -0.0143, 0.3422, 0.6391], ["H", "2a", 0.1458, 0.4916, 0.5721], ["H", "2a", 0.2839, 0.0278, 0.9953], ["H", "2a", 0.3287, 0.2138, 0.0937], ["H", "2a", 0.3273, 0.1769, 0.4825], ["H", "2a", 0.3994, 0.5001, 0.7579], ["H", "2a", 0.4912, 0.3596, 0.02], ["H", "2a", 0.5108, 0.1322, 0.9472], ["H", "2a", 0.4994, 0.333, 0.5449], ["H", "2a", 0.6379, 0.4968, 0.4907], ["H", "2a", 0.7756, 0.1402, 0.2436], ["H", "2a", 0.7701, 0.0288, 0.905], ["H", "2a", 0.8221, 0.2205, 0.7796], ["H", "2a", 0.8474, 0.4841, 0.3171], ["H", "2a", 0.9155, 0.3043, 0.1929], ["N", "2a", 0.1116, 0.0814, 0.9979], ["N", "2a", 0.3815, 0.0079, 0.4752], ["N", "2a", 0.604, 0.0238, 0.418], ["N", "2a", 0.8737, 0.0638, 0.914]], "relaxed_in": "r²SCAN+rVV10", "starting_structure": "a measured one from the Crystallography Open Database"}, "values": {"band_gap_eV": 4.04, "gap_type": "direct", "valence_top_at": "zone-boundary point k = (0, 0.5, 0)", "conduction_bottom_at": "zone-boundary point k = (0, 0.5, 0)", "least_direct_gap_eV": 4.04, "band_gap_with_spin_orbit_eV": 4.04}, "ground_state": {"method": "r²SCAN+rVV10", "program": "dft", "energy_above_hull_meV_per_atom": 171, "band_gap_eV": 3.35, "magnetic_order": "none"}, "notes_on_the_results": {"notes": ["Spin–orbit coupling doesn't change the gap in r²SCAN on this structure, and so is taken not to change HSE06's.", "The remaining notes are on the crystal's structure and ground state.", "Its volume ends 6% smaller than in the measured structure from which it began. The calculation leaves out thermal and zero-point expansion."]}, "run_times": {"this_property": ["HSE06 single point with band energies (76 atoms, 8 k-points, bands at 4 k-points): 53 s on 32 vCPUs (Intel Xeon).", "r²SCAN single point, 2 runs (76 atoms): 18 s (12 k-points) and 22 s (48 k-points) on 16 vCPUs (Intel Xeon).", "r²SCAN single point with band energies, 2 runs (76 atoms, 12 k-points): 33 s (bands at 17 k-points) and 52 s (bands at 48 k-points) on 16 vCPUs (Intel Xeon).", "r²SCAN+SOC single point with band energies (76 atoms, 12 k-points, with a search for the band edges over many further k-points): 1.8 min on 16 vCPUs (AMD EPYC).", "Together these used 90 vCPU-minutes.", "Of these, the runs added for a study of the band edges with spin–orbit coupling (methods run: r²SCAN, r²SCAN+SOC) used 62 vCPU-minutes.", "A calculation may also rest on runs that weren't added for it."]}}